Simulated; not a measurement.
{"formula": "Ba2Cu2P2Te2O13", "space_group": "C2/c", "property": "electric field gradients and quadrupole couplings", "method": {"name": "r²SCAN+U (U = 3 eV on Cu)", "program": "dft", "known_error": "In our tests on 74 crystals, none a known magnet or with a U, 83 quadrupole couplings lay typically 10% from the measured ones, but small ones can be far off, and in four salts with nearly degenerate d orbitals Fe's Mössbauer splittings were mostly 1.6 to 3 times too large."}, "notes": ["The gradients are for atoms at rest. Vzz is the tensor's principal value of largest size. A coupling is the size of eQVzz/h, for the isotope's tabulated quadrupole moment Q (Stone, IAEA, INDC(NDS)-0833, 2021). A site's number counts its element's sites in the structure's order.", "Spin–orbit coupling is left out, which can move the gradients at and beside Te. In our tests it moved some heavy elements' by next to nothing, and Bi's in Bi₂Se₃ by over half.", "The gradients are those of the magnetic state, whose order, uneven filling of the orbitals or slight distortion can give a site a gradient or an asymmetry that the structure's symmetry forbids. Where it makes a site's atoms differ, the largest is given. An NQR line leaves out the hyperfine field of that order, which would split it.", "The remaining notes are on the crystal's structure and ground state.", "In our tests on ten oxides and oxychlorides of divalent Cu, the gap in r²SCAN with a U missed measured ones by 0.4 eV on average, and was from 1.0 too narrow to 0.4 too wide.", "r²SCAN+U can choose the wrong magnetic order, or give one to a crystal that really has none."], "caution": "Some of these results are doubtful; see the notes after them.", "values": {"sites": {"Ba": {"Vzz_1e21_V_per_m2": -8.87, "asymmetry": 0.36, "isotope": "137Ba", "quadrupole_coupling_size_MHz": 50.6, "highest_NQR_line_MHz": 25.8}, "Cu1": {"Vzz_1e21_V_per_m2": -13.4, "asymmetry": 0.08, "Vzz_axis": "at 87° to its shortest bond (to O)", "isotope": "63Cu", "quadrupole_coupling_size_MHz": 71.4, "highest_NQR_line_MHz": 35.7}, "Cu2": {"Vzz_1e21_V_per_m2": -9.68, "asymmetry": 0.16, "Vzz_axis": "along b", "isotope": "63Cu", "quadrupole_coupling_size_MHz": 51.5, "highest_NQR_line_MHz": 25.9}, "P": {"Vzz_1e21_V_per_m2": -2.13, "asymmetry": 0.24}, "Te": {"Vzz_1e21_V_per_m2": -49.2, "asymmetry": 0.53}, "O1": {"Vzz_1e21_V_per_m2": 9.19, "asymmetry": 0.63, "isotope": "17O", "quadrupole_coupling_size_MHz": 5.69, "highest_NQR_line_MHz": 1.6}, "O2": {"Vzz_1e21_V_per_m2": 11.8, "asymmetry": 0.18, "isotope": "17O", "quadrupole_coupling_size_MHz": 7.29, "highest_NQR_line_MHz": 2.17}, "O3": {"Vzz_1e21_V_per_m2": 8.62, "asymmetry": 0.56, "isotope": "17O", "quadrupole_coupling_size_MHz": 5.34, "highest_NQR_line_MHz": 1.52}, "O4": {"Vzz_1e21_V_per_m2": 7.7, "asymmetry": 0.83, "isotope": "17O", "quadrupole_coupling_size_MHz": 4.77, "highest_NQR_line_MHz": 1.3}, "O5": {"Vzz_1e21_V_per_m2": 11.8, "asymmetry": 0.28, "isotope": "17O", "quadrupole_coupling_size_MHz": 7.33, "highest_NQR_line_MHz": 2.17}, "O6": {"Vzz_1e21_V_per_m2": 7.49, "asymmetry": 0.11, "isotope": "17O", "quadrupole_coupling_size_MHz": 4.63, "highest_NQR_line_MHz": 1.39}, "O7": {"Vzz_1e21_V_per_m2": 9.2, "asymmetry": 0.32, "isotope": "17O", "quadrupole_coupling_size_MHz": 5.69, "highest_NQR_line_MHz": 1.67}}}, "structure": {"cell": {"a": 17.677, "b": 7.352, "c": 9.201, "beta": 100.07}, "sites": [["Ba", "8f", 0.1438, 0.1304, 0.6072], ["Cu", "4c", 0.25, 0.25, 0], ["Cu", "4e", 0, 0.1919, 0.25], ["P", "8f", 0.1638, 0.334, 0.268], ["Te", "8f", 0.0587, 0.3453, 0.9291], ["O", "4e", 0, 0.7834, 0.25], ["O", "8f", -0.0001, 0.207, 0.4604], ["O", "8f", 0.1112, 0.1692, 0.2891], ["O", "8f", 0.1154, 0.4719, 0.163], ["O", "8f", 0.1411, 0.1866, 0.9297], ["O", "8f", 0.1966, 0.4157, 0.4177], ["O", "8f", 0.2315, 0.2585, 0.1996]], "relaxed_in": "r²SCAN+U (U = 3 eV on Cu)", "starting_structure": "a measured one from the Crystallography Open Database"}, "ground_state": {"method": "r²SCAN+U", "program": "dft", "energy_above_hull_meV_per_atom": 0, "magnetic_order": "ferrimagnetic"}, "notes_on_the_results": {"notes": ["By Löwdin's projections, Cu1's d orbitals hold 9.24 electrons, and dxy + dx²−y² − (dxz + dyz)/2 − dz² is −0.67, with z along the axis of Vzz; Cu2's d orbitals hold 9.26 electrons, and dxy + dx²−y² − (dxz + dyz)/2 − dz² is −0.65, with z along the axis of Vzz. These counts move charge from anions to cations, so they compare only between sites with like neighbours, and to about 0.03 electron. A positive imbalance makes Vzz more positive, but uneven p orbitals, which aren't counted, often outweigh it.", "Where the asymmetry is near 1, Vzz's sign and axis say little.", "The remaining notes are on the crystal's structure and ground state.", "Its opposed Cu moments are equal, as in an antiferromagnet, and it counts as ferrimagnetic only because no symmetry relates their sites.", "The electrons with a U may settle in several states, and this is the lowest that a search found in this cell."]}, "run_times": {"this_property": ["r²SCAN+U single point with electric field gradients (42 atoms, 64 k-points, spin-polarised): 62 s on 16 vCPUs (AMD EPYC).", "r²SCAN+U single point (42 atoms, 64 k-points, spin-polarised): 59 s on 16 vCPUs (AMD EPYC).", "Together these used 32 vCPU-minutes."]}}